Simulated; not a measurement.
{"formula": "CoRhPd", "space_group": "P3m1", "property": "relaxed structure and formation energy", "method": {"name": "r²SCAN", "program": "dft", "known_error": "On magnetic metals in our tests, it missed measured formation enthalpies by 0.08 eV per atom and volumes by 2% on average. Its competing phases and elements may have used any of our builds. Put on one zero, their energies agreed within 0.13 meV per atom in nine of ten, but about one magnetic run in fifty ended in another state."}, "notes": ["A learned potential took the relaxation's first steps, and DFT finished it. No distortion of lower symmetry was looked for, except any that an order of spins or orbitals brings, so the crystal may be unstable against one.", "The hull is built from a list of measured and predicted phases of these elements, in the same method. Most of those were relaxed by a learned potential and then loosely by DFT, which in a few left the potential's cell as it was.", "In our tests the cohesive energies of 22 transition metals missed by 0.4 eV per atom on average, and a compound carries its elements' errors in proportion.", "The states at the Fermi level are averaged over about 0.1 eV.", "Our list of phases has no other structure of this formula, so none was compared.", "r²SCAN puts the magnetic metals Cr, Fe and Co too low in energy beside many of their compounds, so one that has been made can seem unstable, most of all where that element is among its competing phases. In our tests, the formation energies of CoSb, Co₂P, Zr₂Co, HfCo₂, FeGe, FeSi and Cr₃Si lay about 0.1 to 0.2 eV per atom above measured ones, but those of Pt's alloys with Cr or Fe (CrPt₃, FePt, FePt₃ and Fe₃Pt) lay about as far below.", "The calculation leaves out spin–orbit coupling, which is strong on Rh, and can change or remove the moments, and with them the order and any gap.", "r²SCAN can give a metal moments that are too large, or that the real one lacks, and can choose the wrong order."], "structure": {"cell": {"a": 2.677, "c": 6.5}, "sites": [["Co", "1a", 0, 0, 0], ["Rh", "1b", "1/3", "2/3", 0.3105], ["Pd", "1c", "2/3", "1/3", 0.673]], "relaxed_in": "r²SCAN", "before_relaxation": {"source": "a calculated one from the Alexandria database", "space_group": "P3m1", "cell": {"a": 2.705, "c": 6.523}, "sites": [["Co", "1a", 0, 0, 0], ["Rh", "1b", "1/3", "2/3", 0.3104], ["Pd", "1c", "2/3", "1/3", 0.6724]]}}, "values": {"formation_energy_eV_per_atom": 0.038, "energy_above_hull_meV_per_atom": 61, "cohesive_energy_eV_per_atom": 4.72, "band_gap_eV": 0.0, "states_at_fermi_level_per_eV_per_atom": 0.69, "unenhanced_sommerfeld_coefficient_mJ_per_K2_per_mol_of_atoms": 1.63, "density_g_per_cm3": 11.04, "volume_Å3_per_atom": 13.45, "magnetic_order": "ferromagnetic", "kind_of_order_is_decided_in_this_method": true, "net_moment_μB_per_formula_unit": 3.26, "dimensions_of_bonding": 3, "is_polar": true, "nearest_neighbours_Å": {"Co–Rh": 2.54, "Co–Pd": 2.63}, "neighbours": {"Co": "3 Rh at 2.54 Å, 3 Pd at 2.63 Å and 6 Co at 2.68 Å [cuboctahedron]", "Rh": "3 Co at 2.54 Å, 6 Rh at 2.68 Å and 3 Pd at 2.82 Å [cuboctahedron]", "Pd": "3 Co at 2.63 Å, 6 Pd at 2.68 Å and 3 Rh at 2.82 Å [cuboctahedron]"}, "lowest_mixture_of_other_formulas": [{"formula": "Co7Rh6", "space_group": "R-3m", "share_of_atoms": 0.542, "formation_energy_eV_per_atom": -0.029, "structure_is_from": "our own calculations"}, {"formula": "CoPd8", "space_group": "I4/mmm", "share_of_atoms": 0.375, "formation_energy_eV_per_atom": -0.021, "structure_is_from": "OQMD"}, {"formula": "Rh", "share_of_atoms": 0.083}], "energy_above_that_mixture_meV_per_atom": 61}, "notes_on_the_results": {"notes": ["The formation energy is relative to ferromagnetic fcc Co (lower in r²SCAN than its usual form), fcc Rh and fcc Pd (ferromagnetic in r²SCAN, unlike the real metal; the moments lower that metal by about 10 meV per Pd atom)."]}, "run_times": {"relaxation_and_ground_state": ["The learned potential PET-OMat, first guess at the structure, which DFT may not use (3 atoms): 10 s on 4 vCPUs (AMD EPYC).", "r²SCAN single point, 14 runs: from 10 s (3 atoms, 243 k-points, spin-polarised) to 1.7 min (6 atoms, 576 k-points, spin-polarised, light settings) on 4 vCPUs (Intel Xeon), summing to 7.9 min.", "r²SCAN single point, 4 runs (spin-polarised): from 16 s (12 atoms, 288 k-points, light settings) to 32 s (6 atoms, 2,940 k-points) on 16 vCPUs (Intel Xeon), summing to 1.8 min.", "r²SCAN relaxation (3 atoms, 1,125 k-points, spin-polarised, 6 steps): 35 s on 4 vCPUs (Intel Xeon).", "r²SCAN relaxation, 3 runs (spin-polarised): from 14 s (6 atoms, 576 k-points, 5 steps) to 52 s (3 atoms, 5,880 k-points, 5 steps) on 16 vCPUs (Intel Xeon), summing to 1.7 min.", "r²SCAN single point with band energies (3 atoms, 5,880 k-points, bands at 558 k-points, spin-polarised): 35 s on 16 vCPUs (Intel Xeon).", "Together these used 99 vCPU-minutes."]}}